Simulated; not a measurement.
{"formula": "LuPoBr", "space_group": "Pmmn", "property": "relaxed structure and formation energy", "method": {"name": "r²SCAN+rVV10", "program": "our DFT code", "known_error": "On layered crystals in our tests, it missed measured formation enthalpies by 0.08 eV per atom and volumes by 1.9% on average."}, "notes": ["A learned potential took the relaxation's first steps, and DFT finished it. No distortion of lower symmetry was looked for, except any that an order of spins or orbitals brings, so the crystal may be unstable against one.", "The values with spin–orbit coupling rest on a further run, with no atom moved. All the others leave it out. In our tests on six compounds, our DFT code and VASP differed by 0.01 eV per atom on average in the coupling's effect on the formation energy.", "The hull is built from a list of measured and predicted phases of these elements, in the same method. Most of those were relaxed by a learned potential and then loosely by DFT, which in a few left the potential's cell as it was.", "Without spin–orbit coupling, which lowers free atoms of Tl, Pb, Bi and Po, the cohesive energy is too high.", "The density takes Po's mass number as 209.", "Our list of phases has no other structure of this formula, so none was compared.", "Nearly all the compounds of Po from which the hull is built are copies of like elements' compounds, so a missing competing phase is likelier than usual.", "Polonium has no stable isotope, so this crystal is radioactive.", "Its two gaps alone don't show whether spin–orbit coupling has inverted the bands.", "Without spin–orbit coupling, the gap in r²SCAN+rVV10 of a compound of Pb, Bi or Po can be far wider than the real one, as it is in PbTe and Bi₂Te₃.", "With spin–orbit coupling a gap in r²SCAN+rVV10 is usually too narrow, unless the bands are inverted, so it needn't be nearer the real one than the gap without."], "structure": {"origin_choice": 2, "cell": {"a": 4.143, "b": 6.126, "c": 8.111}, "sites": [["Lu", "2a", 0.25, 0.25, 0.141], ["Po", "2b", 0.25, 0.75, 0.1429], ["Br", "2b", 0.25, 0.75, 0.6335]], "relaxed_in": "r²SCAN+rVV10", "before_relaxation": {"source": "a guess, made by putting other elements into another crystal's structure, with its cell estimated from like compounds, by learned potentials and a fit to DFT's volumes", "space_group": "Pmmn", "origin_choice": 2, "cell": {"a": 4.194, "b": 6.155, "c": 8.78}, "sites": [["Lu", "2a", 0.25, 0.25, 0.1351], ["Po", "2b", 0.25, 0.75, 0.1272], ["Br", "2b", 0.25, 0.75, 0.6627]]}}, "values": {"formation_energy_eV_per_atom": -1.55, "energy_above_hull_meV_per_atom": 34, "cohesive_energy_eV_per_atom": 4.39, "band_gap_eV": 1.05, "gap_is_direct": false, "least_direct_gap_eV": 1.3, "density_g_per_cm3": 7.48, "volume_Å3_per_atom": 34.31, "magnetic_order": "none", "formation_energy_with_spin_orbit_eV_per_atom": -1.478, "band_gap_with_spin_orbit_eV": 0.69, "least_direct_gap_with_spin_orbit_eV": 0.9, "dimensions_of_bonding": 2, "is_polar": false, "nearest_neighbours_Å": {"Lu–Br": 2.76, "Lu–Po": 3.06}, "neighbours": {"Lu": "2 Br at 2.76 Å (97° apart) and 4 Po (2 at 3.06 and 2 at 3.10 Å)", "Po": "4 Lu (2 at 3.06 and 2 at 3.10 Å)", "Br": "2 Lu at 2.76 Å (97° apart)"}, "lowest_mixture_of_other_formulas": [{"formula": "Lu2Po3", "space_group": "Fddd", "share_of_atoms": 0.556, "formation_energy_eV_per_atom": -1.201, "structure_is_by_analogy": true}, {"formula": "LuBr3", "space_group": "C2/m", "share_of_atoms": 0.444, "formation_energy_eV_per_atom": -2.062, "structure_is_by_analogy": true}], "energy_above_that_mixture_meV_per_atom": 34}, "notes_on_the_results": {"notes": ["The strongest bonds, judged by their lengths, form layers, and the shortest contact between those is Po–Br at 3.98 Å.", "The formation energy is relative to hcp Lu (ferromagnetic in r²SCAN+rVV10, unlike the real metal; the moments lower that metal by about 25 meV per Lu atom), simple cubic Po and solid Br₂.", "No moments survive from a start with parallel spins.", "The band gap is indirect, from the zone-boundary point k = (0, 0, 0.5) to the zone-boundary point k = (0.5, 0, 0). The least direct gap lies at Γ. Here k is in the reciprocal axes of the conventional cell."]}, "run_times": {"relaxation_and_ground_state": ["The learned potential PET-MAD, first guess at the structure, which DFT may not use (6 atoms): 10 s on 4 vCPUs (AMD EPYC).", "Our DFT code, r²SCAN+rVV10 single point, 2 runs (6 atoms): 9 s (36 k-points) and 56 s (54 k-points, spin-polarised) on 4 vCPUs.", "Our DFT code, r²SCAN+rVV10 relaxation (6 atoms, 54 k-points, 16 steps): 4.2 min on 4 vCPUs (Intel Xeon).", "Our DFT code, r²SCAN+rVV10 relaxation (6 atoms, 200 k-points, 8 steps): 76 s on 16 vCPUs (Intel Xeon).", "Our DFT code, r²SCAN+rVV10 single point with band energies, 3 runs (6 atoms, 54 k-points): from 9 s (bands at 14 k-points) to 23 s (bands at 28 k-points) on 4 vCPUs, summing to 49 s.", "Our DFT code, r²SCAN+rVV10+SOC single point with band energies, 2 runs (6 atoms, 36 k-points): 27 s (bands at 13 k-points) and 4.5 min (with a search for the band edges over many further k-points) on 16 vCPUs (Intel Xeon).", "Together these used 2.1 vCPU-hours."]}}